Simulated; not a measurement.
{"formula": "SrYNpO6", "space_group": "P-31c", "property": "Mössbauer parameters", "of": {"nucleus": "237Np"}, "method": {"name": "r²SCAN", "program": "dft", "known_error": "In our tests its isomer shifts missed 6 measured ones by 6 mm/s on average, of a range of 92."}, "notes": ["The parameters are for atoms at rest. They are calculated with harder PAW data than usual. Velocities are for the γ ray of 59.54 keV. The coupling is eQVzz, for the ground level's tabulated quadrupole moment Q of +3886 mb (Stone, IAEA, INDC(NDS)-0833, 2021).", "The isomer shift is against NpAl₂, from the density at the nucleus by a straight line that is fitted to the measured shifts of 6 sites. So few sites, of which only one is in a metal, make the known error itself unsure. The one of Np(VI) was missed by 16 mm/s when it was left out of the fit. We haven't compared this nucleus's calculated couplings with measured ones.", "Spin–orbit coupling is left out, which can move the gradients at and beside Np. In our tests it moved some heavy elements' by next to nothing, and Bi's in Bi₂Se₃ by over half.", "The remaining notes are on the crystal's structure and ground state.", "Where empty 5f levels set the gap, that in r²SCAN can be far narrower than a hybrid functional's, and we haven't tested it against measurement.", "With spin–orbit coupling a gap in r²SCAN is usually too narrow, so it needn't be nearer the real one than the gap without."], "values": {"sites": {"Np": {"isomer_shift_mm_per_s": -82, "quadrupole_coupling_mm_per_s": 59.7, "Vzz_1e21_V_per_m2": 30.5, "asymmetry": 0, "Vzz_axis": "along c"}}}, "structure": {"cell": {"a": 5.809, "c": 9.96}, "sites": [["Sr", "2b", 0, 0, 0], ["Y", "2c", "1/3", "2/3", 0.25], ["Np", "2d", "2/3", "1/3", 0.25], ["O", "12i", 0.0309, 0.3825, 0.6425]], "relaxed_in": "r²SCAN", "starting_structure": "a calculated one from the Alexandria database"}, "ground_state": {"method": "r²SCAN", "program": "dft", "energy_above_hull_meV_per_atom": 96, "magnetic_order": "none"}, "run_times": {"this_property": ["r²SCAN single point with electric field gradients (18 atoms, 196 k-points, 800 eV cutoff): 69 s on 4 vCPUs (Intel Xeon)."]}}